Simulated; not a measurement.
{"series": "HfO2 with 2n Gd on cation sites and n anion vacancies, in a cell of 32 formula units, stress-free", "what_changes": "the number n", "about": "These values are gathered from the members' own records, and the series may have further members that aren't given here. A pair of members is compared in the methods that have both. The methods disagree on it if two put it in opposite orders, each by more than any stated margin, and it's otherwise too close to tell if one is within that margin. Signs are counted likewise. A percentage is null where the mean size is within the margin. Agreement between methods doesn't show that they're right.", "quantities": [{"quantity": "the monoclinic (P2₁/c) phase's energy over the polar phase's, in meV per formula unit", "methods_and_checks": ["DFT, from structures that the learned potential PET-MAD proposed. Each semilocal functional has its own relaxations, and any other method is a single point on those of r²SCAN+rVV10. The nearest checks against measurements follow, for r²SCAN+rVV10. The tetragonal phase's energy over the monoclinic's at 0 K, against the heats of that change in hot HfO2 and ZrO2: 28% too high on 2 values (mark 30%); the change is 98% off. This missed our marks. Whether the dopants with which one lab found a high remanent polarisation (Y, La, Sr, Ba, Nd, Sm and Er) favour polar over monoclinic HfO2, at 6.25%, more than those with a low one (Al, Ga, In, Mg, Co and Ni): 42 of 42 pairs go the right way. This met our marks. The order within either group wasn't tested. Which way HfO2's phases move with more Y, Sr, Ba, Mg or Ce, against experiment: 5 of 6 go the right way. This met our marks. The wrong one is Mg's."], "members": [{"member": "n = 0 (Hf32O64)", "r²SCAN+rVV10": -44.2, "r²SCAN": -61.7, "PBEsol": -60.8, "LDA": -49.6, "HSE06": -69.3, "RPA@r²SCAN": -45.1}, {"member": "n = 1 (Hf30Gd2O63)", "r²SCAN+rVV10": -29.7, "r²SCAN": -48.5, "PBEsol": -47.7, "LDA": -34.7, "HSE06": -59.4}, {"member": "n = 2 (Hf28Gd4O62)", "r²SCAN": -31.7, "PBEsol": -30.5, "LDA": -18.3, "HSE06": -39.7}]}, {"quantity": "the tetragonal (P4₂/nmc) phase's energy over the polar phase's, in meV per formula unit", "methods_and_checks": ["DFT, from structures that the learned potential PET-MAD proposed. Each semilocal functional has its own relaxations, and any other method is a single point on those of r²SCAN+rVV10. The nearest checks against measurements follow, for r²SCAN+rVV10. The tetragonal phase's energy over the monoclinic's at 0 K, against the heats of that change in hot HfO2 and ZrO2: 28% too high on 2 values (mark 30%); the change is 98% off. This missed our marks. Whether the dopants with which one lab found a high remanent polarisation (Y, La, Sr, Ba, Nd, Sm and Er) favour polar over monoclinic HfO2, at 6.25%, more than those with a low one (Al, Ga, In, Mg, Co and Ni): 42 of 42 pairs go the right way. This met our marks. The order within either group wasn't tested. Which way HfO2's phases move with more Y, Sr, Ba, Mg or Ce, against experiment: 5 of 6 go the right way. This met our marks. The wrong one is Mg's."], "members": [{"member": "n = 0 (Hf32O64)", "r²SCAN+rVV10": 81.3, "r²SCAN": 82.7, "PBEsol": 75.3, "LDA": 68.3, "HSE06": 77.2, "RPA@r²SCAN": 74.4}, {"member": "n = 1 (Hf30Gd2O63)", "note": "Its own record lists a doubt. Of the Hf and Zr that could have eight bonds in the tetragonal cell, fewer keep them in r²SCAN (23%) than in r²SCAN+rVV10 (99%). So that cell has distorted there, and part of the difference between the functionals is one of structure.", "r²SCAN+rVV10": 40.4, "PBEsol": 36.6, "LDA": 24.9, "HSE06": 37.9}, {"member": "n = 2 (Hf28Gd4O62)", "note": "Its own record lists a doubt. The cell that is listed as tetragonal is so only on average. It has distorted with the cell's own period, and only 62% of the Hf and Zr that could have eight bonds keep them. An undistorted tetragonal phase would lie higher.", "r²SCAN": -10.7, "PBEsol": -13.4, "LDA": -25.5, "HSE06": -13.0}]}, {"quantity": "the polar phase's gap, in eV", "methods_and_checks": ["DFT, from structures that the learned potential PET-MAD proposed. Each semilocal functional has its own relaxations, and any other method is a single point on those of r²SCAN+rVV10. The gap counts a defect's level. The nearest checks against measurements follow. The HSE06 gap, against a film of Hf0.5Zr0.5O2: 6% too high on 1 value (mark 10%). This met our marks."], "members": [{"member": "n = 0 (Hf32O64)", "r²SCAN+rVV10": 4.98, "r²SCAN": 4.98, "PBEsol": 4.38, "LDA": 4.37, "HSE06": 6.14, "G₀W₀@r²SCAN": 6.47}, {"member": "n = 1 (Hf30Gd2O63)", "r²SCAN+rVV10": 3.81, "r²SCAN": 3.88, "PBEsol": 3.4, "LDA": 3.36, "HSE06": 4.91}, {"member": "n = 2 (Hf28Gd4O62)", "r²SCAN+rVV10": 4.24, "r²SCAN": 4.29, "PBEsol": 3.8, "LDA": 3.79, "HSE06": 5.38}], "agreement": {"margin": 0.03, "all methods": {"on_each_member's_sign": {"agree": 3, "disagree": 0}, "on_each_pair's_order": {"agree": 3, "disagree": 0}}, "r²SCAN against r²SCAN+rVV10": {"on_each_member's_sign": {"agree": 3, "disagree": 0}, "on_each_pair's_order": {"agree": 3, "disagree": 0}, "mean_difference": 0.04, "mean_absolute_difference_as_percent_of_the_mean_size": 0.9, "mean_absolute_difference_in_changes_between_members_as_percent_of_their_mean_size": 6.0}, "PBEsol against r²SCAN+rVV10": {"on_each_member's_sign": {"agree": 3, "disagree": 0}, "on_each_pair's_order": {"agree": 3, "disagree": 0}, "mean_difference": -0.483, "mean_absolute_difference_as_percent_of_the_mean_size": 11.1, "mean_absolute_difference_in_changes_between_members_as_percent_of_their_mean_size": 16.2}, "LDA against r²SCAN+rVV10": {"on_each_member's_sign": {"agree": 3, "disagree": 0}, "on_each_pair's_order": {"agree": 3, "disagree": 0}, "mean_difference": -0.503, "mean_absolute_difference_as_percent_of_the_mean_size": 11.6, "mean_absolute_difference_in_changes_between_members_as_percent_of_their_mean_size": 13.7}, "HSE06 against r²SCAN+rVV10": {"on_each_member's_sign": {"agree": 3, "disagree": 0}, "on_each_pair's_order": {"agree": 3, "disagree": 0}, "mean_difference": 1.13, "mean_absolute_difference_as_percent_of_the_mean_size": 26.1, "mean_absolute_difference_in_changes_between_members_as_percent_of_their_mean_size": 5.1}}}, {"quantity": "the barrier to uniform reversal by the tetragonal structure, in meV per formula unit", "methods_and_checks": ["DFT, from structures that the learned potential PET-MAD proposed. Each semilocal functional has its own relaxations, and any other method is a single point on those of r²SCAN+rVV10. A barrier is its top over the starting state, so it leaves out the larger climb from any lower structure on the way. Barriers have no measured values. The nearest checks against measurements follow, for r²SCAN+rVV10. The steepest slope of a uniform reversal's energy against its polarisation, on the route where it's least, against the coercive fields along c of (111) HfO2 films with Ce, Y or Zr: 7.7 times as large on 5 values (mark 50%). This missed our marks. Films switch by nuclei and moving walls."], "members": [{"member": "n = 0 (Hf32O64)", "r²SCAN+rVV10": 85.6, "r²SCAN": 84.6, "PBEsol": 79.8, "LDA": 78.9, "HSE06": 80.2, "RPA@r²SCAN": 83.9}, {"member": "n = 1 (Hf30Gd2O63)", "r²SCAN+rVV10": 69.9, "r²SCAN": 68.7, "PBEsol": 64.3, "LDA": 62.2, "HSE06": 63.9}, {"member": "n = 2 (Hf28Gd4O62)", "note": "Its own record lists a doubt. In LDA, the reversed state of the route by the tetragonal structure relaxed to a structure nearer to the tetragonal phase.", "r²SCAN+rVV10": 43.4, "r²SCAN": 45.3, "PBEsol": 39.5, "HSE06": 40.7}], "agreement": {"margin": 2.0, "all methods": {"on_each_member's_sign": {"agree": 3, "disagree": 0}, "on_each_pair's_order": {"agree": 3, "disagree": 0}}, "r²SCAN against r²SCAN+rVV10": {"on_each_member's_sign": {"agree": 3, "disagree": 0}, "on_each_pair's_order": {"agree": 3, "disagree": 0}, "mean_difference": -0.1, "mean_absolute_difference_as_percent_of_the_mean_size": 2.1, "mean_absolute_difference_in_changes_between_members_as_percent_of_their_mean_size": 7.3}, "PBEsol against r²SCAN+rVV10": {"on_each_member's_sign": {"agree": 3, "disagree": 0}, "on_each_pair's_order": {"agree": 3, "disagree": 0}, "mean_difference": -5.1, "mean_absolute_difference_as_percent_of_the_mean_size": 7.7, "mean_absolute_difference_in_changes_between_members_as_percent_of_their_mean_size": 4.5}, "HSE06 against r²SCAN+rVV10": {"on_each_member's_sign": {"agree": 3, "disagree": 0}, "on_each_pair's_order": {"agree": 3, "disagree": 0}, "mean_difference": -4.7, "mean_absolute_difference_as_percent_of_the_mean_size": 7.1, "mean_absolute_difference_in_changes_between_members_as_percent_of_their_mean_size": 7.8}, "LDA against r²SCAN+rVV10": {"on_each_member's_sign": {"agree": 2, "disagree": 0}, "on_each_pair's_order": {"agree": 1, "disagree": 0}, "mean_difference": -7.2, "mean_absolute_difference_as_percent_of_the_mean_size": 9.3, "mean_absolute_difference_in_changes_between_members_as_percent_of_their_mean_size": 6.4}}}, {"quantity": "the barrier to uniform reversal across the cation planes, in meV per formula unit", "methods_and_checks": ["DFT, from structures that the learned potential PET-MAD proposed. Each semilocal functional has its own relaxations, and any other method is a single point on those of r²SCAN+rVV10. A barrier is its top over the starting state, so it leaves out the larger climb from any lower structure on the way. Barriers have no measured values. The nearest checks against measurements follow, for r²SCAN+rVV10. The steepest slope of a uniform reversal's energy against its polarisation, on the route where it's least, against the coercive fields along c of (111) HfO2 films with Ce, Y or Zr: 7.7 times as large on 5 values (mark 50%). This missed our marks. Films switch by nuclei and moving walls."], "members": [{"member": "n = 0 (Hf32O64)", "r²SCAN+rVV10": 167.7, "r²SCAN": 182.0, "PBEsol": 170.5, "LDA": 166.2, "HSE06": 200.1, "RPA@r²SCAN": 180.2}, {"member": "n = 1 (Hf30Gd2O63)", "r²SCAN+rVV10": 159.9, "r²SCAN": 171.5, "PBEsol": 160.5, "LDA": 158.1, "HSE06": 187.8}, {"member": "n = 2 (Hf28Gd4O62)", "r²SCAN+rVV10": 178.4, "r²SCAN": 187.2, "PBEsol": 174.4, "LDA": 174.8, "HSE06": 202.0}], "agreement": {"margin": 2.0, "all methods": {"on_each_member's_sign": {"agree": 3, "disagree": 0}, "on_each_pair's_order": {"agree": 2, "disagree": 0, "too_close_to_tell": 1}}, "r²SCAN against r²SCAN+rVV10": {"on_each_member's_sign": {"agree": 3, "disagree": 0}, "on_each_pair's_order": {"agree": 3, "disagree": 0}, "mean_difference": 11.6, "mean_absolute_difference_as_percent_of_the_mean_size": 6.9, "mean_absolute_difference_in_changes_between_members_as_percent_of_their_mean_size": 29.7}, "PBEsol against r²SCAN+rVV10": {"on_each_member's_sign": {"agree": 3, "disagree": 0}, "on_each_pair's_order": {"agree": 3, "disagree": 0}, "mean_difference": -0.2, "mean_absolute_difference_as_percent_of_the_mean_size": 1.5, "mean_absolute_difference_in_changes_between_members_as_percent_of_their_mean_size": 36.8}, "LDA against r²SCAN+rVV10": {"on_each_member's_sign": {"agree": 3, "disagree": 0}, "on_each_pair's_order": {"agree": 3, "disagree": 0}, "mean_difference": -2.3, "mean_absolute_difference_as_percent_of_the_mean_size": 1.4, "mean_absolute_difference_in_changes_between_members_as_percent_of_their_mean_size": 11.4}, "HSE06 against r²SCAN+rVV10": {"on_each_member's_sign": {"agree": 3, "disagree": 0}, "on_each_pair's_order": {"agree": 2, "disagree": 0, "too_close_to_tell": 1}, "mean_difference": 28.0, "mean_absolute_difference_as_percent_of_the_mean_size": 16.6, "mean_absolute_difference_in_changes_between_members_as_percent_of_their_mean_size": 47.6}}}, {"quantity": "the barrier on the lowest free path found, in meV per formula unit", "methods_and_checks": ["DFT, from structures that the learned potential PET-MAD proposed. Each semilocal functional has its own relaxations, and any other method is a single point on those of r²SCAN+rVV10. A barrier is its top over the starting state, so it leaves out the larger climb from any lower structure on the way. On a free path the rows of atoms needn't reverse in step, so its barrier depends on the cell's size. The main method is r²SCAN+rVV10. The other methods have only the saddle that is highest in the main one. Barriers have no measured values. The nearest checks against measurements follow, for r²SCAN+rVV10. The steepest slope of a uniform reversal's energy against its polarisation, on the route where it's least, against the coercive fields along c of (111) HfO2 films with Ce, Y or Zr: 7.7 times as large on 5 values (mark 50%). This missed our marks. Films switch by nuclei and moving walls."], "members": [{"member": "n = 0 (Hf32O64)", "r²SCAN+rVV10": 60.9, "r²SCAN": 65.4, "PBEsol": 60.0, "LDA": 59.7}, {"member": "n = 1 (Hf30Gd2O63)", "r²SCAN": 54.5, "LDA": 48.1, "HSE06": 60.3}, {"member": "n = 2 (Hf28Gd4O62)", "note": "Its own record lists a doubt. r²SCAN+rVV10 found no saddle near the free path's top, which was only relaxed across PET-MAD's path, and wasn't relaxed in other functionals.", "r²SCAN+rVV10": 40.0, "HSE06": 37.2}]}, {"quantity": "the polarisation that reverses by the tetragonal structure, in μC/cm²", "methods_and_checks": ["DFT, from structures that the learned potential PET-MAD proposed. Each semilocal functional has its own relaxations, and any other method is a single point on those of r²SCAN+rVV10. The nearest checks against measurements follow, for r²SCAN+rVV10. The polarisation by the tetragonal route, against spontaneous ones inferred from Y-doped HfO2 films: 12% off on 3 values (mark 20%). This met our marks. That polarisation, against √3 times the remanent one of (111) HfO2 films with Ce, Y or Zr: 2.1 times as large on 5 values (mark 20%); the changes are 46% off; 2 of 2 go the right way. This missed our marks. A remanent value counts only the part of a film that is polar and switches."], "members": [{"member": "n = 0 (Hf32O64)", "r²SCAN+rVV10": 53.9, "r²SCAN": 52.2, "PBEsol": 54.4, "LDA": 56.9}, {"member": "n = 1 (Hf30Gd2O63)", "r²SCAN+rVV10": 49.1, "r²SCAN": 47.3, "PBEsol": 49.4, "LDA": 51.6}, {"member": "n = 2 (Hf28Gd4O62)", "note": "Its own record lists a doubt. In LDA, the reversed state of the route by the tetragonal structure relaxed to a structure nearer to the tetragonal phase.", "r²SCAN+rVV10": 36.9, "r²SCAN": 36.0, "PBEsol": 37.3}], "agreement": {"margin": 0.3, "all methods": {"on_each_member's_sign": {"agree": 3, "disagree": 0}, "on_each_pair's_order": {"agree": 3, "disagree": 0}}, "r²SCAN against r²SCAN+rVV10": {"on_each_member's_sign": {"agree": 3, "disagree": 0}, "on_each_pair's_order": {"agree": 3, "disagree": 0}, "mean_difference": -1.47, "mean_absolute_difference_as_percent_of_the_mean_size": 3.1, "mean_absolute_difference_in_changes_between_members_as_percent_of_their_mean_size": 5.3}, "PBEsol against r²SCAN+rVV10": {"on_each_member's_sign": {"agree": 3, "disagree": 0}, "on_each_pair's_order": {"agree": 3, "disagree": 0}, "mean_difference": 0.4, "mean_absolute_difference_as_percent_of_the_mean_size": 0.9, "mean_absolute_difference_in_changes_between_members_as_percent_of_their_mean_size": 1.2}, "LDA against r²SCAN+rVV10": {"on_each_member's_sign": {"agree": 2, "disagree": 0}, "on_each_pair's_order": {"agree": 1, "disagree": 0}, "mean_difference": 2.75, "mean_absolute_difference_as_percent_of_the_mean_size": 5.3, "mean_absolute_difference_in_changes_between_members_as_percent_of_their_mean_size": 10.4}}}, {"quantity": "the polarisation that reverses across the cation planes, in μC/cm²", "methods_and_checks": ["DFT, from structures that the learned potential PET-MAD proposed. Each semilocal functional has its own relaxations, and any other method is a single point on those of r²SCAN+rVV10. The nearest checks against measurements follow, for r²SCAN+rVV10. The polarisation by the tetragonal route, against spontaneous ones inferred from Y-doped HfO2 films: 12% off on 3 values (mark 20%). This met our marks. That polarisation, against √3 times the remanent one of (111) HfO2 films with Ce, Y or Zr: 2.1 times as large on 5 values (mark 20%); the changes are 46% off; 2 of 2 go the right way. This missed our marks. A remanent value counts only the part of a film that is polar and switches."], "members": [{"member": "n = 0 (Hf32O64)", "r²SCAN+rVV10": 68.2, "r²SCAN": 69.3, "PBEsol": 67.7, "LDA": 67.4}, {"member": "n = 1 (Hf30Gd2O63)", "r²SCAN+rVV10": 66.9, "r²SCAN": 68.2, "PBEsol": 66.9, "LDA": 66.7}, {"member": "n = 2 (Hf28Gd4O62)", "r²SCAN+rVV10": 69.3, "r²SCAN": 69.9, "PBEsol": 69.4, "LDA": 70.2}], "agreement": {"margin": 0.3, "all methods": {"on_each_member's_sign": {"agree": 3, "disagree": 0}, "on_each_pair's_order": {"agree": 3, "disagree": 0}}, "r²SCAN against r²SCAN+rVV10": {"on_each_member's_sign": {"agree": 3, "disagree": 0}, "on_each_pair's_order": {"agree": 3, "disagree": 0}, "mean_difference": 1.0, "mean_absolute_difference_as_percent_of_the_mean_size": 1.5, "mean_absolute_difference_in_changes_between_members_as_percent_of_their_mean_size": 29.2}, "PBEsol against r²SCAN+rVV10": {"on_each_member's_sign": {"agree": 3, "disagree": 0}, "on_each_pair's_order": {"agree": 3, "disagree": 0}, "mean_difference": -0.133, "mean_absolute_difference_as_percent_of_the_mean_size": 0.3, "mean_absolute_difference_in_changes_between_members_as_percent_of_their_mean_size": 25.0}, "LDA against r²SCAN+rVV10": {"on_each_member's_sign": {"agree": 3, "disagree": 0}, "on_each_pair's_order": {"agree": 3, "disagree": 0}, "mean_difference": -0.0333, "mean_absolute_difference_as_percent_of_the_mean_size": 0.9, "mean_absolute_difference_in_changes_between_members_as_percent_of_their_mean_size": 70.8}}}]}